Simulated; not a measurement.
{"formula": "Ir", "space_group": "Fm-3m", "property": "lattice thermal conductivity", "of": {"temperature_K": 300}, "method": {"name": "the phonons' Boltzmann equation with three-phonon, four-phonon and isotope scattering but none by electrons, and wave-like tunnelling between branches, on forces from r²SCAN", "program": "The DFT code, phono3py 4.13 and FourPhonon 1.3, with our own scripts for the force constants", "known_error": "In our test on six metals, against the lattice's part in published calculations that have the electrons' scattering, three came within 15% and three were about 2 to 4 times too high, and four carbides and nitrides that we checked for their high values were 4 to 9 times too high."}, "notes": ["The conductivity is a mean over directions, for the perfect lattice as it is at 0 K, whether or not that survives to this temperature.", "The force constants were fitted to the forces in 66 randomly displaced supercells.", "In r²SCAN the crystal has no gap, or one of under 0.1 eV. Heat that electrons carry, which is most of a good metal's, is left out, and so is their scattering of phonons. In our test, InAs, InSb and black phosphorus, whose calculated gaps are under 0.1 eV, came within 13% of their measured conductivities. Cu, TiC and θ-TaN came within 15% of the lattice's part in published calculations that have that scattering, but W was 4 times as high. Al was about 2 to 3.5 times as high as published even without it.", "The strongest bonds set the cubic forces' share, which says little of a loosely held atom.", "The carriers' medians are weighted by the heat that each mode carries, and that of the free path needn't be the product of the other two. These medians follow whichever modes still carry the heat, so more scattering can raise them.", "Branches are counted from the lowest at each wavevector.", "The phonons' mesh has 29,791 wavevectors, and a listed mode's share of the heat is that of all its equivalent wavevectors together. The modes nearest Γ also stand for the longer waves that the mesh misses, so their shares, and those of the lowest frequencies, depend on the mesh. The four-phonon rates are sampled at random, so the lifetime and share of a mode that is scattered mostly that way can be far off.", "The grains' walls are taken to scatter every phonon.", "The heat capacity and the diffusivity too are the vibrations' alone.", "The supercells' electrons are smeared by 0.2 eV, which weakens any anomaly that comes from the Fermi surface.", "Wavevectors q are in the reciprocal axes of the conventional cell.", "The values leave out spin–orbit coupling."], "caution": "Some of these results are doubtful; see the notes after them.", "structure": {"cell": {"a": 3.844}, "sites": [["Ir", "4a", 0, 0, 0]], "relaxed_in": "r²SCAN", "starting_structure": "a measured one from the Crystallography Open Database"}, "values": {"conductivity_W_per_m_K": 56, "isotopically_pure_conductivity_W_per_m_K": 59, "conductivity_in_100_nm_grains_W_per_m_K": 32, "lattice_thermal_diffusivity_mm2_per_s": 20, "isochoric_heat_capacity_MJ_per_m3_K": 2.8, "heat_carriers": {"median_free_path_nm": 64, "median_speed_km_per_s": 2.0, "median_lifetime_ps": 26, "percent_of_heat_capacity_that_carries_half_the_heat": 11}, "frequency_below_which_heat_is_carried_cm-1": {"50%": 121, "90%": 153}, "percent_of_heat_by_frequency_cm-1": {"0 to 40": 3, "40 to 60": 2, "60 to 80": 4, "80 to 100": 11, "100 to 120": 28, "120 to 140": 30, "140 to 160": 14, "160 to 180": 7, "over 180": 1}, "percent_of_heat_by_branch": {"1": 32, "2": 35, "3": 33}, "modes_that_carry_the_most_heat": [{"branch": 3, "at": "q = (6/31, 4/31, 2/31)", "equivalent_wavevectors": 48, "frequency_cm-1": 107, "speed_km_per_s": 4.2, "lifetime_ps": 65, "percent_of_heat": 1.1}, {"branch": 3, "at": "q = (7/31, 3/31, 1/31)", "equivalent_wavevectors": 48, "frequency_cm-1": 108, "speed_km_per_s": 4.1, "lifetime_ps": 59, "percent_of_heat": 1.1}, {"branch": 3, "at": "q = (5/31, 3/31, 3/31)", "equivalent_wavevectors": 24, "frequency_cm-1": 97, "speed_km_per_s": 4.6, "lifetime_ps": 89, "percent_of_heat": 1.0}, {"branch": 3, "at": "q = (2/31, 0, 0)", "equivalent_wavevectors": 6, "frequency_cm-1": 30, "speed_km_per_s": 5.3, "lifetime_ps": 200, "percent_of_heat": 1.0}, {"branch": 3, "at": "q = (7/31, 1/31, 1/31)", "equivalent_wavevectors": 24, "frequency_cm-1": 101, "speed_km_per_s": 4.5, "lifetime_ps": 75, "percent_of_heat": 0.8}, {"branch": 3, "at": "q = (7/31, 5/31, 1/31)", "equivalent_wavevectors": 48, "frequency_cm-1": 118, "speed_km_per_s": 3.6, "lifetime_ps": 53, "percent_of_heat": 0.7}, {"branch": 3, "at": "q = (1/31, 1/31, 1/31)", "equivalent_wavevectors": 8, "frequency_cm-1": 28, "speed_km_per_s": 5.7, "lifetime_ps": 81, "percent_of_heat": 0.6}, {"branch": 3, "at": "q = (5/31, 5/31, 3/31)", "equivalent_wavevectors": 24, "frequency_cm-1": 111, "speed_km_per_s": 4.2, "lifetime_ps": 70, "percent_of_heat": 0.6}], "heat_capacity_weighted_anharmonic_linewidth_percent_of_frequency": 0.24, "cubic_forces_at_classical_thermal_displacements_percent_of_harmonic": 15, "four_phonon_percent_of_heat_carrying_phonons_scattering": 37, "tunnelling_percent_of_conductivity": 0}, "measured": ["Measured: thermal conductivity 147 W/(m K) (fcc, 300 K).", "Measured: thermal conductivity 147 W/(m K) (at STP).", "Measured: thermal conductivity 1.47 W/(cm K) (fcc, 298 K)."], "ground_state": {"method": "r²SCAN", "program": "dft", "energy_above_hull_meV_per_atom": 0, "magnetic_order": "none"}, "notes_on_the_results": {"notes": ["Its phonons live so long that scattering by electrons, which is left out, may well dominate. So the conductivity may be several times too high, and fall too fast with temperature.", "The conductivity would be 186% higher without four-phonon scattering, and 19% lower in the relaxation-time approximation. The rise without four-phonon scattering is more than those collisions' share suggests, partly since it rests on modes with little other scattering, which are sampled coarsely.", "A separate calculation of its harmonic spectrum, by frozen waves, found no imaginary mode at its own wavevectors.", "The remaining notes are on the crystal's structure and ground state.", "Learned potentials relaxed some other structures of this formula and put them higher, and DFT didn't calculate them, so one may still be lower."]}, "run_times": {"this_property": ["Drawing of randomly displaced supercells: 1 s on 4 vCPUs (AMD EPYC).", "r²SCAN single point, 68 runs: from 12 s (20 atoms, 63 k-points) to 2.0 min (30 atoms, 128 k-points) on 16 vCPUs, summing to 39 min.", "r²SCAN single point, 2 runs (19 atoms, 56 k-points): 57 to 58 s each on 4 vCPUs (AMD EPYC).", "phono3py and FourPhonon, phonon Boltzmann transport with three-phonon scattering and randomly sampled four-phonon processes, after a fit of force constants to given forces (1 atom, 29,791 three-phonon q-points): 4.7 min on 16 vCPUs (Intel Xeon).", "Together these used 12 vCPU-hours."]}}